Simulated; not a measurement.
{"formula": "C10H14MnO12", "space_group": "C2/c", "property": "orbital make-up of the electronic states", "method": {"name": "r²SCAN+U+rVV10 (U = 1.7 eV on Mn), with Löwdin's projections of the states", "program": "our DFT code", "known_error": "In our tests on eleven compounds of Cr to Ni, VASP's U, which acts on other orbitals than our DFT code's, gave the d states 1 to 9 points more of the valence edge, in one made the lowest empty state another band's, and moved the d states' centre up by up to 0.4 eV and the anion's p down by up to 0.6 in the five where those were compared, while another choice of orbitals often changes a share by 10 to 60% of itself."}, "notes": ["Our DFT code projects the states on free atoms' orbitals, made orthogonal by Löwdin's method, and our own script averages over energy, so counts and shares are approximate.", "A shell's centre is the mean energy of the middle 80% of its filled states, over all its element's atoms, and its marks are the means around their 10% and 90% points. Its count includes its share of the bonds, so a formally empty shell has one too.", "What a shell has below the lowest energy that is counted, as in the 2s bands of N, O and F, is left out, so its count can be short.", "Energies are from the valence-band top, and states are counted down to −12 eV. A shell may have gaps between its marks, so its centre is a mean and needn't be a level. Weight in a distant band can pull a mark far out, and the centre too.", "The U lowers the filled states of the shell that it acts on and raises the empty ones, so these figures depend on its size.", "The shares of the highest filled and the lowest empty state are means over any states that are degenerate with them. Those within 0.3 eV can differ, since a flatter band nearby can outweigh that state.", "The rest of the states lies in shells that aren't named, such as most elements' outer s, or in no orbital, as between the atoms. Most metals' empty p shells aren't projected on, so their neighbours' counts and shares take in part of that weight.", "The remaining notes are on the crystal's structure and ground state.", "In our tests on oxides of divalent Mn or Ni, the gap in r²SCAN with a U was mostly too narrow, by up to 1.8 eV.", "r²SCAN+U+rVV10 can choose the wrong magnetic order, or give one to a crystal that really has none."], "caution": "The crystal's structure or ground state is in some doubt; see the notes after the results.", "values": {"filled_shells": {"Mn 3d": {"electrons_per_atom": 5.2, "centre_eV": -2.03, "lower_mark_eV": -5.0, "upper_mark_eV": -0.1}, "H 1s": {"electrons_per_atom": 0.5, "centre_eV": -6.94, "lower_mark_eV": -9.7, "upper_mark_eV": -3.7}, "C 2p": {"electrons_per_atom": 2.3, "centre_eV": -6.34, "lower_mark_eV": -9.9, "upper_mark_eV": -2.3}, "O 2p": {"electrons_per_atom": 4.7, "centre_eV": -5.01, "lower_mark_eV": -8.7, "upper_mark_eV": -1.6}}, "shares_within_0.3_eV_of_the_valence_band_top_percent": {"Mn 3d": 46, "O 2p": 41, "C 2p": 8, "H 1s": 1, "the rest": 5}, "shares_within_0.3_eV_of_the_conduction_band_bottom_percent": {"C 2p": 66, "O 2p": 30, "H 1s": 1, "the rest": 3}, "shares_of_the_highest_filled_state_percent": {"O 2p": 44, "Mn 3d": 41, "C 2p": 10, "H 1s": 1, "the rest": 5}, "shares_of_the_lowest_empty_state_percent": {"C 2p": 65, "O 2p": 30, "H 1s": 1, "the rest": 3}, "other_spins_edge_below_the_valence_band_top_eV": 0.52, "other_spins_edge_above_the_conduction_band_bottom_eV": 0.0, "top_and_bottom_have_opposite_spins": false}, "structure": {"cell": {"a": 11.775, "b": 12.903, "c": 8.816, "beta": 95.88}, "sites": [["Mn", "4e", 0, 0.1538, 0.25], ["H", "8f", 0.1202, 0.4909, 0.2172], ["H", "8f", 0.1065, 0.0431, 0.0357], ["H", "8f", 0.106, 0.0287, 0.6828], ["H", "8f", 0.1356, 0.2121, 0.5184], ["H", "8f", 0.0702, 0.4, 0.3496], ["H", "8f", 0.2068, 0.1498, 0.4111], ["H", "8f", 0.2192, 0.4206, 0.3452], ["C", "8f", 0.1109, 0.2806, 1.0038], ["C", "8f", 0.1221, 0.2108, 0.8716], ["C", "8f", 0.1299, 0.3681, 0.9092], ["C", "8f", 0.14, 0.3041, 0.7762], ["C", "8f", 0.1354, 0.4564, 0.3299], ["O", "8f", 0.091, 0.2716, 0.1389], ["O", "8f", 0.1052, 0.0426, 0.1462], ["O", "8f", 0.1173, 0.1166, 0.8495], ["O", "8f", 0.1303, 0.465, 0.9474], ["O", "8f", 0.1311, 0.1527, 0.4474], ["O", "8f", 0.154, 0.3181, 0.6396]], "relaxed_in": "r²SCAN+U+rVV10 (U = 1.7 eV on Mn)", "starting_structure": "a measured one from the Crystallography Open Database"}, "ground_state": {"method": "r²SCAN+U+rVV10", "program": "our DFT code", "energy_above_hull_meV_per_atom": 245, "magnetic_order": "ferromagnetic", "kind_of_order_is_decided_in_this_method": false}, "notes_on_the_results": {"notes": ["The remaining notes are on the crystal's structure and ground state.", "Its volume ends 9% smaller and its cell's a ends 6% shorter than in the measured structure from which it began. The calculation leaves out thermal and zero-point expansion.", "The magnetic order is undecided, since the lowest states are too close to rank with confidence."]}, "run_times": {"this_property": ["Our DFT code, r²SCAN+U+rVV10 single point with density of states (74 atoms, 3×3×3 k-mesh, 7×7×7 k-mesh for the density of states, spin-polarised): 9.7 min on 16 vCPUs (Intel Xeon)."]}}